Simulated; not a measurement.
{"formula": "C15H13NO5", "space_group": "P1", "property": "orbital make-up of the electronic states", "method": {"name": "r²SCAN+rVV10, with Löwdin's projections of the states", "program": "our DFT code", "known_error": "In our tests on 61 crystals, our DFT code and VASP agreed within 0.05 eV on a centre and 1 point on a share nine times in ten, but another choice of orbitals often changes a share by 10 to 60% of itself, and typically moves a centre by 0.1 eV, or by 0.3 for an early metal's d and 0.7 for a metal's p."}, "notes": ["Our DFT code projects the states on free atoms' orbitals, made orthogonal by Löwdin's method, and our own script averages over energy, so counts and shares are approximate.", "A shell's centre is the mean energy of the middle 80% of its filled states, over all its element's atoms, and its marks are the means around their 10% and 90% points. Its count includes its share of the bonds, so a formally empty shell has one too.", "What a shell has below the lowest energy that is counted, as in the 2s bands of N, O and F, is left out, so its count can be short.", "Energies are from the valence-band top, and states are counted down to −12 eV. A shell may have gaps between its marks, so its centre is a mean and needn't be a level. Weight in a distant band can pull a mark far out, and the centre too.", "The shares of the highest filled and the lowest empty state are means over any states that are degenerate with them. Those within 0.3 eV can differ, since a flatter band nearby can outweigh that state.", "The rest of the states lies in shells that aren't named, such as most elements' outer s, or in no orbital, as between the atoms.", "The remaining notes are on the crystal's structure and ground state.", "In a crystal of molecules, the gap in r²SCAN+rVV10 was typically 35 to 45% narrower than by G₀W₀ in our tests."], "structure": {"cell": {"a": 6.833, "b": 7.514, "c": 12.147, "alpha": 94.23, "beta": 97.02, "gamma": 93.05}, "sites": [["C", "1a", 0, 0, 0], ["C", "1a", -0.0014, 0.8982, 0.09], ["C", "1a", 0.0109, 0.3228, 0.2325], ["C", "1a", 0.0516, 0.092, 0.3996], ["C", "1a", 0.0752, 0.9737, 0.4944], ["C", "1a", 0.1977, 0.2736, 0.2707], ["C", "1a", 0.2169, 0.1565, 0.3545], ["C", "1a", 0.2782, 0.3852, 0.6157], ["C", "1a", 0.2902, 0.5218, 0.5454], ["C", "1a", 0.4024, 0.6725, 0.8603], ["C", "1a", 0.4214, 0.822, 0.8017], ["C", "1a", 0.4362, 0.2779, 0.6326], ["C", "1a", 0.436, 0.6909, 0.9759], ["C", "1a", 0.4583, 0.5505, 0.4928], ["C", "1a", 0.4718, 0.6997, 0.4177], ["C", "1a", 0.4737, 0.9877, 0.8606], ["C", "1a", 0.482, 0.8557, 0.038], ["C", "1a", 0.5008, 0.0033, 0.9763], ["C", "1a", 0.5023, 0.8822, 0.1621], ["C", "1a", 0.5071, 0.1516, 0.8029], ["C", "1a", 0.6053, 0.3032, 0.5821], ["C", "1a", 0.6151, 0.4408, 0.5123], ["C", "1a", 0.8434, 0.2587, 0.2741], ["C", "1a", 0.8649, 0.1426, 0.3579], ["C", "1a", 0.8841, 0.6338, 0.7574], ["C", "1a", 0.9213, 0.7303, 0.8707], ["C", "1a", 0.9274, 0.631, 0.9636], ["C", "1a", 0.9586, 0.9157, 0.8931], ["C", "1a", 0.9638, 0.7129, 0.0714], ["C", "1a", 0.9723, 0.6081, 0.17], ["H", "1a", 0.0272, 0.9592, 0.1743], ["H", "1a", 0.0305, 0.1435, 0.0104], ["H", "1a", 0.0443, 0.0462, 0.5711], ["H", "1a", 0.1481, 0.3589, 0.6564], ["H", "1a", 0.1662, 0.6051, 0.5298], ["H", "1a", 0.2276, 0.9345, 0.5083], ["H", "1a", 0.3242, 0.3262, 0.2346], ["H", "1a", 0.3615, 0.1156, 0.3865], ["H", "1a", 0.3251, 0.7202, 0.3752], ["H", "1a", 0.3679, 0.5407, 0.8182], ["H", "1a", 0.3914, 0.8007, 0.1964], ["H", "1a", 0.4022, 0.8101, 0.7115], ["H", "1a", 0.4849, 0.0222, 0.187], ["H", "1a", 0.5351, 0.135, 0.0193], ["H", "1a", 0.567, 0.6641, 0.354], ["H", "1a", 0.6465, 0.8464, 0.2002], ["H", "1a", 0.6852, 0.8577, 0.496], ["H", "1a", 0.7249, 0.2157, 0.5978], ["H", "1a", 0.7003, 0.3012, 0.2413], ["H", "1a", 0.7465, 0.4628, 0.4718], ["H", "1a", 0.7352, 0.0903, 0.3913], ["H", "1a", 0.7342, 0.6501, 0.7184], ["H", "1a", 0.9024, 0.4871, 0.9503], ["H", "1a", 0.9009, 0.4916, 0.7643], ["H", "1a", 0.9465, 0.7625, 0.4051], ["H", "1a", 0.9826, 0.6848, 0.701], ["O", "1a", 0.0527, 0.1746, 0.8167], ["O", "1a", 0.3053, 0.4049, 0.9884], ["O", "1a", 0.416, 0.1337, 0.6974], ["O", "1a", 0.5309, 0.5168, 0.1199], ["O", "1a", 0.5425, 0.8654, 0.478], ["O", "1a", 0.604, 0.2842, 0.8448], ["O", "1a", 0.8428, 0.9846, 0.7158], ["O", "1a", 0.9387, 0.8196, 0.4787], ["O", "1a", 0.97, 0.6723, 0.2644], ["O", "1a", 0.991, 0.4332, 0.1441], ["N", "1a", 0.4219, 0.5259, 0.0319], ["N", "1a", 0.9522, 0.033, 0.8019]], "relaxed_in": "r²SCAN+rVV10", "starting_structure": "a measured one from the Crystallography Open Database"}, "values": {"filled_shells": {"C 2p": {"electrons_per_atom": 2.7, "centre_eV": -4.53, "lower_mark_eV": -9.1, "upper_mark_eV": -0.8}, "H 1s": {"electrons_per_atom": 0.7, "centre_eV": -5.21, "lower_mark_eV": -9.6, "upper_mark_eV": -2.3}, "O 2p": {"electrons_per_atom": 4.5, "centre_eV": -3.74, "lower_mark_eV": -8.3, "upper_mark_eV": -1.0}, "N 2p": {"electrons_per_atom": 1.9, "centre_eV": -7.9, "lower_mark_eV": -8.7, "upper_mark_eV": -6.2}}, "shares_within_0.3_eV_of_the_valence_band_top_percent": {"C 2p": 68, "O 2p": 27, "H 1s": 3, "the rest": 2}, "shares_within_0.3_eV_of_the_conduction_band_bottom_percent": {"O 2p": 42, "C 2p": 32, "N 2p": 22, "H 1s": 1, "the rest": 3}, "shares_of_the_highest_filled_state_percent": {"C 2p": 63, "O 2p": 33, "H 1s": 1, "the rest": 2}, "shares_of_the_lowest_empty_state_percent": {"O 2p": 42, "C 2p": 32, "N 2p": 23, "H 1s": 1, "the rest": 3}}, "ground_state": {"method": "r²SCAN+rVV10", "program": "our DFT code", "energy_above_hull_meV_per_atom": 308, "magnetic_order": "none"}, "notes_on_the_results": {"notes": ["The remaining notes are on the crystal's structure and ground state.", "Its volume ends 5% smaller than in the measured structure from which it began. The calculation leaves out thermal and zero-point expansion."]}, "run_times": {"this_property": ["Our DFT code, r²SCAN+rVV10 single point with density of states (68 atoms, 48 k-points, 320-point k-mesh for the density of states): 9.3 min on 16 vCPUs (Intel Xeon)."]}}